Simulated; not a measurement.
{"material": "amorphous Sn₅₆Si₂₀Mg₁₉Ga₅ oxide", "nominal_atomic_percent": {"Ga": 1.8, "Mg": 6.82, "O": 64.09, "Si": 7.18, "Sn": 20.11}, "how_its_cells_were_made": "The learned potential PET-MAD-S 1.6 cooled 6 melts of about 99 atoms (starting temperature 3200 to 3700 K) at 71 to 82 K/ps, with its pressure corrected to DFT's, to 45% of their starting temperature, and then to 300 K in a few ps. VASP, in r²SCAN+rVV10 without spin, then relaxed each glass's atoms and volume at 0 K. Springs kept the hot anions from pairing. So fast a quench leaves more disorder than a real glass has, and the composition may really crystallise or unmix.", "cell": "Number 5 of 6. One cell's values scatter about the glass's.", "atoms_in_the_cell": {"Ga": 2, "Mg": 7, "O": 64, "Si": 7, "Sn": 20}, "structure": {"method": "A learned potential's quench, last relaxed in r²SCAN+rVV10 by our DFT code.", "cubic_cell_side_angstrom": 10.692, "positions_angstrom": {"Ga": [[3.55, 3.86, 6.4], [5.64, 6.37, 2.2]], "Mg": [[5.71, 4.82, 9.99], [3.05, 9.82, 8.47], [2.24, 6.65, 2.5], [0.48, 8.11, 10.18], [9.53, 1.56, 3.99], [7.23, 4.2, 2.35], [6.32, 7.88, 8.23]], "O": [[9.16, 5.95, 4.68], [3.92, 5.44, 9.51], [6.3, 9.62, 2.45], [7.45, 8.93, 9.52], [10.65, 5.75, 6.89], [6.58, 1.9, 6.61], [5.01, 7.05, 7.01], [4.0, 2.43, 5.03], [1.22, 0.36, 0.92], [9.97, 3.35, 5.29], [9.25, 9.3, 7.67], [0.42, 7.42, 3.33], [7.35, 6.88, 1.7], [1.36, 3.77, 8.94], [7.3, 0.87, 3.99], [9.71, 10.09, 10.18], [7.91, 1.11, 0.62], [3.19, 1.39, 2.57], [5.49, 4.68, 1.28], [9.67, 10.61, 2.68], [10.25, 10.67, 5.29], [1.14, 2.0, 4.17], [0.13, 4.78, 0.31], [1.16, 9.17, 8.63], [2.72, 4.76, 1.8], [5.11, 1.46, 0.69], [8.67, 8.48, 4.01], [8.14, 3.94, 0.54], [9.51, 6.87, 9.01], [2.21, 0.37, 6.57], [6.19, 3.01, 9.34], [6.74, 9.9, 6.38], [8.9, 3.95, 8.46], [3.38, 3.07, 10.62], [9.7, 7.6, 0.92], [5.76, 2.61, 2.87], [1.94, 7.75, 0.83], [10.68, 1.23, 7.93], [1.29, 4.8, 4.29], [6.62, 6.43, 9.54], [9.95, 2.53, 2.19], [3.86, 8.32, 9.69], [1.45, 6.34, 9.31], [1.72, 3.24, 6.34], [4.32, 10.22, 4.8], [10.0, 2.44, 10.45], [2.91, 8.42, 7.03], [0.27, 8.17, 5.88], [5.82, 7.87, 4.59], [2.85, 7.21, 4.37], [5.25, 0.19, 8.29], [4.23, 7.34, 1.66], [3.71, 2.79, 7.87], [7.72, 4.73, 6.31], [7.5, 7.38, 6.71], [6.29, 5.51, 3.68], [1.86, 10.09, 3.38], [5.21, 4.4, 5.8], [7.83, 3.41, 4.14], [9.31, 4.89, 2.38], [3.52, 9.82, 1.19], [2.75, 5.61, 6.68], [2.81, 0.82, 9.33], [7.84, 0.65, 8.48]], "Si": [[6.54, 0.49, 7.33], [8.73, 4.42, 5.11], [2.42, 0.07, 1.91], [9.72, 3.8, 1.14], [8.61, 9.96, 9.04], [3.44, 8.31, 0.61], [0.88, 3.38, 4.96]], "Sn": [[10.61, 9.33, 3.88], [0.38, 10.17, 7.09], [8.09, 7.23, 10.53], [1.78, 2.02, 8.06], [10.0, 0.82, 0.94], [6.49, 0.8, 1.97], [4.12, 3.13, 1.75], [2.26, 4.75, 10.5], [10.48, 5.0, 8.84], [8.12, 2.6, 9.66], [6.05, 2.69, 4.91], [6.34, 6.07, 5.65], [1.33, 6.42, 5.45], [2.8, 0.87, 4.67], [4.08, 8.37, 5.44], [4.56, 1.79, 9.44], [9.39, 7.33, 6.95], [3.22, 6.8, 8.26], [9.19, 6.81, 2.79], [6.96, 9.56, 4.34]]}}, "density": {"method": "The volume that VASP's r²SCAN+rVV10 gave after the learned potential's quench.", "known_error": "It was 4% from the measured density (root mean square) in 45 oxide glasses and dense films.", "g_per_cm3": 5.3}, "thermal_conductivity": {"method": "Calculated by the harmonic theory of Allen and Feldman, in r²SCAN+rVV10 without spin, by our plane-wave PAW DFT code. That relaxed the cell's atoms again at its volume, to 0.003 eV/Å, and found its force constants by perturbation theory, at 500 eV and Γ. They were interpolated to 4×4×4 wavevectors, with the long-ranged forces of the Born charges. A mode's diffusivity sums its couplings to the others by the heat flux, and we gave that sum's delta function a Gaussian's standard deviation of 1.2 meV, which is four spacings of the lower half of the modes. The modes have Bose–Einstein statistics, and the structure is frozen at every temperature. Anharmonicity, the long free paths of sound waves, any electrons' heat and a film's interfaces are left out.", "known_error": "It usually reads low, and it failed its check on films. For about 55 bulk oxide glasses at room temperature, it gave a median 0.8 of the measured value, and 0.65 to 1.1 for eight in ten. About a quarter of those were measured as diffusivities, which we multiplied by our own heat capacities. For 19 oxide and nitride films the median was 0.8 too, but that range was 0.5 to 1.6, and it predicted the changes between one laboratory's films no better than assuming none. In–Zn and In–Ga–Zn oxides read 0.45 to 0.75, and no oxide of Hf or Zr could be checked. Other temperatures are nearly unchecked, and the cold values can be much lower still, as Si₃N₄'s was at 100 K.", "at_300_k_w_per_m_k": 0.787, "along_x_y_and_z_at_300_k_w_per_m_k": [0.788, 0.828, 0.745], "by_temperature_w_per_m_k": {"100 K": 0.414, "150 K": 0.563, "200 K": 0.666, "250 K": 0.737, "300 K": 0.787, "400 K": 0.848, "500 K": 0.882, "600 K": 0.903}}, "dielectric_response": {"method": "Perturbation theory in r²SCAN+rVV10 by our DFT code, on a shifted 2×2×2 mesh, with the ions' part from the harmonic modes at Γ. One soft mode can dominate that part in a cell.", "known_error": "These weren't themselves checked against measurements. In 356 oxide cells both constants were a median 2% above those of a method in VASP, whose static constant erred by about 25% against measured oxides. That one was 1.6 to 1.8 times too high for five of nine films with much La or Zr, and only 0.4 to 0.6 of the four highest measured constants, those of Nb₂O₅, SrTa₂O₆, LaLuO₃ and a bismuth borate.", "electronic_dielectric_constant": 3.63, "static_dielectric_constant": 12.3, "mean_born_charges_e": {"Ga": 3.02, "Mg": 2.16, "O": -1.94, "Si": 3.38, "Sn": 3.96}}, "run_times": ["r²SCAN+rVV10 relaxation, perturbation theory with a field and Allen–Feldman sums in our DFT code (100 atoms): 618 s on 16 vCPUs (AMD EPYC)."]}